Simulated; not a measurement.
{"formula": "C12H26N8O10Pt", "space_group": "P-1", "property": "Bader charges", "method": {"name": "r²SCAN+rVV10, with Bader's analysis of the density", "program": "our DFT code", "known_error": "In our tests on over 100 crystals, our DFT code's and VASP's mean charges of an element differed by 0.01 e in the median, and by about 0.3 e at most, in perchlorates, where our DFT code's match a calculation with all the electrons."}, "notes": ["Sites are numbered by element in the order of the structure's list, and are given only where an element's atoms differ by 0.05 e or more.", "A Bader charge is not an oxidation state: in a salt it's usually smaller, and in an alloy it also counts how the atoms share the space.", "Our own script averages the atoms' charges, and gives any maximum of the density on a bond between two like atoms of a non-metal or metalloid to those atoms.", "The values leave out spin–orbit coupling.", "The remaining notes are on the crystal's structure and ground state.", "In a crystal of molecules, the gap in r²SCAN+rVV10 was typically 35 to 45% narrower than by G₀W₀ in our tests.", "With spin–orbit coupling a gap in r²SCAN+rVV10 is usually too narrow, so it needn't be nearer the real one than the gap without."], "caution": "The crystal's structure or ground state is in some doubt; see the notes after the results.", "values": {"mean_charges_e": {"Pt": 0.83, "C": 0.49, "O": -0.83, "N": -0.72, "H": 0.28}, "charges_of_unlike_sites_e": {"C1": 0.0, "C2": 0.6, "C3": 0.49, "C4": -0.02, "C5": 1.91, "C6": -0.04, "O1": -0.6, "O2": -1.16, "O3": -1.26, "O4": -0.58, "O5": -0.55, "N1": -1.11, "N2": -1.3, "N3": -1.36, "N4": 0.88, "H1": 0.48, "H2": 0.46, "H3": 0.07, "H4": 0.1, "H5": 0.42, "H6": 0.06, "H7": 0.65, "H8": 0.06, "H9": 0.08, "H10": 0.05, "H11": 0.06, "H12": 0.65, "H13": 0.54}, "mean_basin_volumes_Å3": {"Pt": 22.4, "C": 8.4, "O": 16.1, "N": 11.9, "H": 4.5}}, "structure": {"cell": {"a": 7.303, "b": 7.386, "c": 10.587, "alpha": 69.54, "beta": 73.81, "gamma": 73.94}, "sites": [["Pt", "1a", 0, 0, 0], ["C", "2i", 0.0223, 0.7434, 0.6212], ["C", "2i", 0.0764, 0.7037, 0.4942], ["C", "2i", 0.1647, 0.1585, 0.3423], ["C", "2i", 0.2401, 0.1007, 0.2135], ["C", "2i", 0.2294, 0.148, 0.5553], ["C", "2i", 0.2786, 0.6026, 0.4487], ["O", "2i", 0.2869, 0.5869, 0.8649], ["O", "2i", 0.2866, 0.8892, 0.9451], ["O", "2i", 0.3494, 0.0977, 0.6311], ["O", "2i", 0.4608, 0.2914, 0.8844], ["O", "2i", 0.4023, 0.4667, 0.1447], ["N", "2i", -0.0499, 0.7331, 0.1336], ["N", "2i", 0.0449, 0.2439, 0.5913], ["N", "2i", 0.2851, 0.1078, 0.4303], ["N", "2i", 0.4506, 0.4711, 0.8679], ["H", "2i", 0.041, 0.2748, 0.7687], ["H", "2i", 0.1866, 0.2822, 0.8624], ["H", "2i", 0.1631, -0.0096, 0.2172], ["H", "2i", 0.1241, 0.6997, 0.6888], ["H", "2i", 0.0481, 0.618, 0.1066], ["H", "2i", 0.2845, 0.5376, 0.3694], ["H", "2i", 0.3002, 0.7826, 0.9035], ["H", "2i", 0.2108, 0.2273, 0.1249], ["H", "2i", 0.3958, 0.0405, 0.1987], ["H", "2i", 0.3327, 0.4898, 0.536], ["H", "2i", 0.3752, 0.7091, 0.4052], ["H", "2i", 0.3583, 0.8289, 1.0217], ["H", "2i", 0.4282, 0.0331, 0.4055]], "relaxed_in": "r²SCAN+rVV10", "starting_structure": "a measured one from the Crystallography Open Database"}, "ground_state": {"method": "r²SCAN+rVV10", "program": "our DFT code", "energy_above_hull_meV_per_atom": 275, "magnetic_order": "none"}, "notes_on_the_results": {"notes": ["The remaining notes are on the crystal's structure and ground state.", "The crystal's relaxation moved far from the starting structure.", "Its volume ends 8% smaller than in the measured structure from which it began. The calculation leaves out thermal and zero-point expansion."]}, "run_times": {"this_property": ["Our DFT code, r²SCAN+rVV10 single point with Bader charges (57 atoms, 75 k-points): 23 s on 16 vCPUs (Intel Xeon)."]}}